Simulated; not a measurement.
{"material": "amorphous SiO₂/largely crystalline HfO₂ with an oxide layer of 75% Ho and 25% Ti", "family": "dipole layers between amorphous silica and largely crystalline hafnia", "design": {"dopant": "Ti", "codopant": "Ho", "share": 75}, "added_cations_1e14_per_cm2": {"Ho": 5.44, "Ti": 1.81}, "method": "Learned potentials made this structure. NEP89 quenched the two films, and PET-MAD relaxed them, and then, with every mass set to 25 u, melted the middle of the stack at 5000 K, held it at 3200 K for 4.5 ps, cooled it to 1400 K in 9 ps and then to 100 K, and relaxed it. r²SCAN in our DFT code at 500 eV (PAW, Γ point, dipole correction) then relaxed it for up to 12 steps, towards 0.12 eV/Å. Atoms tagged 0 stayed where the potentials put them, and those tagged 2 moved as one body. The undoped stacks' and crystalline oxides' values were calculated beforehand in our DFT code, with the same PAW files. A threshold shift is the vacuum step of a blank, which is the same stack with a layer of HfO₂, less this stack's. The learned potential is poor for open 4f shells, so it melted Y in place of Ho, and only the DFT relaxation tells the two apart. There Ho is trivalent, with its 4f electrons held in the core, so their levels are left out of the gap.", "check_against_measurements": "This method missed its check: for six elements, differences between mean shifts were 0.32 V off, where 0.25 was allowed and predicting no change gives 0.44. That supports a large change's direction, and not its size. The other quantities are unchecked. No measured shift was compared for Ho. Measured with Ti alone, in other stacks: about +0.25 V for 1 nm of its oxide (Maeng et al., Applied Physics Letters 96, 082905, 2010).", "limits": "There is no silicon channel, gate metal or fixed charge, and the layer was put at the interface by hand. The potentials have no explicit long-range electrostatics. PET-MAD's energies favour large dipoles more than r²SCAN's do, so it probably exaggerates differences between layers. The slab's free faces can set its gap. The melt's height is fixed by an assumed volume for each oxide, which the added thickness mostly repeats.", "note": "This is one small glass. Its step scatters from glass to glass by 0.6 to 1.2 V, depending on the layer, so only the mean of many is a prediction. A state's shares are as our DFT code divides it among the atoms, and another division would give other shares.", "caution": "Some of these results are doubtful; see the notes after them.", "zero_of_the_shifts": "The blank only adds HfO₂ to HfO₂, which should shift nothing, yet its vacuum step lies 0.26 ± 0.05 V from that of the stack with no layer, for an unknown cause. So the zero of these shifts is unsure by about that much, and those from the blank were mostly more negative than the measured ones. This layer's mean shift is negative from the blank and positive from the stack with no layer, so the calculation doesn't show which way it moves a threshold.", "threshold_shift_of_all_cells_V": {"mean": -0.199, "standard_error": 0.074, "cells": 127, "mean_from_the_stack_with_no_layer": 0.061}, "r2SCAN": {"vacuum_step_hafnia_less_silica_eV": -1.775, "slab_gap_eV": 3.391, "highest_filled_state_shares": {"O": 0.95, "Si": 0.0, "Hf": 0.05, "Ho": 0.0, "Ti": 0.0}, "lowest_empty_state_shares": {"O": 0.23, "Si": 0.0, "Hf": 0.05, "Ho": 0.02, "Ti": 0.7}, "threshold_shift_V": -0.169, "largest_force_left_eV_per_angstrom": 0.112, "dopants": {"Ho": {"effective_coordination_number": 5.07, "oxygen_bond_angstrom": 2.25, "share_of_its_oxygens_on_Si": 0.39, "share_of_its_oxygens_on_Hf": 0.65}, "Ti": {"effective_coordination_number": 4.64, "oxygen_bond_angstrom": 1.893, "share_of_its_oxygens_on_Si": 0.4, "share_of_its_oxygens_on_Hf": 0.6}}, "Si_O_Si_bridges": 42, "oxygens_on_one_Si": 12, "O_O_bonds": 0}, "structure_from_the_learned_potentials": {"cell_angstrom": [10.5, 10.5, 29.0], "elements": "O O O O O Si Si O Si Si Si Si O O O O O O Si O O O Si O Si Si O Si Si O O O O O O Si O O O O Si O O O O Si Si Si O O O Si Si Si O O O O O O O Si O O O Si O O Si Si O O Hf Hf O Hf Hf O Hf O O O O O Hf O O O O Hf O O Hf Hf Hf Hf Hf O Hf O O Hf Hf O O O O O O O O Hf O O Hf O Hf O O O O O Hf O O Hf O O O O O Hf O O O O Hf O Hf O O O Hf O O O Ho O O O Ti O Ho Ho O Ho O Ho O O Ti O O Ho O", "tags": "111000101010110100111100010011000101110011101011010100111101110001110000212121122211121111122121111122212111222222222221211111122122211121121222111111111111111111111", "positions_angstrom": [[7.05, 0.829, 9.136], [1.768, 8.016, 10.307], [0.36, 8.89, 14.985], [3.056, 2.138, 5.239], [9.836, 2.84, 7.532], [6.588, 8.017, 8.488], [1.452, 7.762, 14.616], [6.633, 6.939, 7.284], [3.06, 8.292, 9.392], [5.746, 5.693, 6.796], [8.506, 3.982, 11.182], [9.728, 3.36, 5.977], [8.78, 10.197, 10.541], [4.845, 1.828, 13.876], [7.892, 8.933, 8.334], [2.522, 2.623, 11.148], [4.562, 0.267, 6.406], [6.863, 2.815, 7.472], [7.15, 6.694, 11.243], [3.492, 3.59, 15.299], [5.436, 0.654, 11.158], [6.392, 7.312, 9.93], [1.737, 2.535, 6.073], [1.404, 1.349, 7.149], [3.181, 6.99, 6.652], [0.477, 5.272, 10.086], [0.522, 5.616, 8.481], [4.098, 9.515, 7.273], [8.856, 9.289, 11.885], [4.432, 9.651, 12.954], [2.936, 9.624, 8.424], [5.341, 8.984, 8.162], [10.031, 4.957, 6.102], [0.403, 1.546, 12.254], [1.696, 6.51, 6.251], [2.397, 4.024, 11.927], [4.183, 8.753, 10.492], [5.408, 10.167, 15.796], [3.284, 7.019, 8.286], [5.412, 4.876, 8.158], [1.527, 1.368, 11.029], [0.709, 1.414, 9.624], [6.554, 6.342, 12.7], [1.871, 3.975, 6.841], [3.817, 4.177, 12.738], [6.883, 3.196, 5.877], [0.841, 7.719, 11.607], [4.504, 3.407, 14.009], [3.531, 8.483, 6.15], [0.926, 6.372, 15.407], [0.426, 2.668, 5.117], [4.186, 10.077, 11.443], [5.512, 3.273, 8.272], [0.095, 1.511, 8.104], [10.439, 6.485, 11.027], [9.938, 4.01, 10.352], [1.989, 5.03, 10.703], [10.454, 9.003, 12.005], [6.562, 4.777, 5.748], [2.616, 0.166, 11.295], [1.176, 4.007, 13.002], [8.316, 10.329, 9.01], [9.449, 0.382, 8.007], [4.343, 6.039, 6.072], [8.344, 2.953, 5.269], [6.438, 1.67, 10.37], [5.48, 2.837, 9.799], [7.675, 5.249, 10.65], [0.892, 5.282, 6.942], [4.426, 1.811, 6.03], [4.299, 2.592, 7.453], [5.72, 2.302, 5.182], [7.38, 1.786, 23.453], [7.271, 6.737, 18.023], [2.127, 0.642, 23.872], [0.271, 3.013, 19.415], [3.879, 1.793, 23.453], [5.504, 3.703, 20.1], [2.085, 2.811, 16.496], [2.124, 5.896, 23.88], [0.377, 3.046, 21.874], [9.127, 8.336, 23.822], [9.404, 9.769, 20.278], [7.012, 9.14, 17.806], [3.997, 8.251, 19.75], [5.632, 0.642, 23.876], [6.264, 6.394, 16.2], [5.455, 7.163, 18.853], [2.854, 0.993, 16.558], [7.434, 3.134, 19.545], [9.157, 4.036, 20.276], [0.374, 5.571, 22.066], [3.875, 7.046, 23.45], [2.141, 0.212, 18.435], [9.128, 9.704, 22.344], [7.512, 9.442, 19.727], [9.402, 2.315, 16.342], [7.127, 4.794, 18.309], [0.308, 8.199, 19.662], [2.32, 7.048, 19.82], [9.125, 5.894, 23.883], [0.376, 1.789, 23.453], [5.628, 9.707, 22.348], [8.42, 0.552, 16.222], [5.627, 5.898, 23.88], [5.553, 9.5, 20.291], [3.354, 3.658, 18.007], [3.704, 9.236, 18.013], [7.38, 0.321, 22.055], [5.626, 3.084, 23.828], [9.128, 3.081, 23.836], [2.126, 9.71, 22.344], [2.124, 8.337, 23.816], [0.376, 8.297, 21.863], [7.378, 7.043, 23.452], [0.376, 0.324, 22.058], [9.127, 4.453, 22.361], [7.386, 3.044, 21.874], [5.623, 8.338, 23.822], [7.097, 0.978, 19.243], [3.878, 8.298, 21.864], [3.555, 6.112, 17.182], [3.689, 2.784, 19.828], [2.12, 9.52, 20.168], [2.914, 8.321, 15.13], [5.736, 0.561, 17.714], [9.128, 4.417, 15.919], [7.382, 8.293, 21.866], [3.876, 5.57, 22.067], [2.034, 4.257, 20.134], [3.88, 0.324, 22.06], [5.627, 4.458, 22.358], [2.129, 3.084, 23.828], [8.697, 2.262, 14.364], [8.673, 7.659, 19.209], [6.077, 2.354, 17.083], [0.375, 7.045, 23.45], [0.554, 9.4, 18.068], [2.205, 5.574, 18.498], [9.126, 0.637, 23.874], [8.997, 2.631, 18.312], [7.379, 5.57, 22.066], [2.124, 4.457, 22.357], [3.879, 3.046, 21.871], [8.906, 4.187, 12.758], [8.137, 9.99, 13.139], [7.026, 0.808, 14.349], [1.589, 7.368, 13.022], [5.847, 4.126, 14.605], [7.655, 2.54, 11.111], [10.215, 5.765, 16.595], [0.608, 2.525, 15.136], [4.609, 7.892, 16.473], [9.458, 9.177, 16.536], [0.649, 1.668, 17.648], [3.588, 0.037, 14.63], [8.243, 7.835, 11.576], [5.226, 4.393, 16.857], [0.413, 6.598, 18.228], [1.838, 1.718, 19.821], [10.285, 2.844, 13.389], [8.836, 6.999, 16.492], [4.169, 1.098, 18.911], [7.515, 5.415, 14.338], [0.795, 4.21, 17.632]]}, "structure_after_r2SCAN": {"cell_angstrom": [10.5, 10.5, 29.0], "elements": "O O O O O Si Si O Si Si Si Si O O O O O O Si O O O Si O Si Si O Si Si O O O O O O Si O O O O Si O O O O Si Si Si O O O Si Si Si O O O O O O O Si O O O Si O O Si Si O O Hf Hf O Hf Hf O Hf O O O O O Hf O O O O Hf O O Hf Hf Hf Hf Hf O Hf O O Hf Hf O O O O O O O O Hf O O Hf O Hf O O O O O Hf O O Hf O O O O O Hf O O O O Hf O Hf O O O Hf O O O Ho O O O Ti O Ho Ho O Ho O Ho O O Ti O O Ho O", "tags": "111000101010110100111100010011000101110011101011010100111101110001110000212121122211121111122121111122212111222222222221211111122122211121121222111111111111111111111", "positions_angstrom": [[7.034, 0.823, 9.038], [1.715, 8.007, 10.209], [0.177, 8.687, 14.74], [3.056, 2.138, 5.239], [9.836, 2.84, 7.532], [6.588, 8.017, 8.488], [1.324, 7.613, 14.419], [6.633, 6.939, 7.284], [3.046, 8.276, 9.365], [5.746, 5.693, 6.796], [8.469, 3.95, 11.063], [9.728, 3.36, 5.977], [8.671, 10.187, 10.554], [4.673, 1.699, 13.63], [7.892, 8.933, 8.334], [2.524, 2.51, 11.057], [4.562, 0.267, 6.406], [6.863, 2.815, 7.472], [7.11, 6.602, 11.126], [3.336, 3.427, 15.067], [5.509, 0.588, 11.096], [6.309, 7.282, 9.888], [1.737, 2.535, 6.073], [1.404, 1.349, 7.149], [3.181, 6.99, 6.652], [0.451, 5.185, 10.036], [0.522, 5.616, 8.481], [4.098, 9.515, 7.273], [8.812, 9.158, 11.806], [4.742, 9.569, 12.915], [2.936, 9.624, 8.424], [5.341, 8.984, 8.162], [10.031, 4.957, 6.102], [0.393, 1.357, 12.171], [1.696, 6.51, 6.251], [2.34, 3.923, 11.808], [4.161, 8.692, 10.488], [5.189, 10.085, 15.552], [3.284, 7.019, 8.286], [5.412, 4.876, 8.158], [1.558, 1.235, 11.013], [0.752, 1.281, 9.6], [6.491, 6.224, 12.551], [1.871, 3.975, 6.841], [3.761, 4.135, 12.587], [6.883, 3.196, 5.877], [0.792, 7.641, 11.477], [4.395, 3.276, 13.817], [3.531, 8.483, 6.15], [0.834, 6.194, 15.168], [0.426, 2.668, 5.117], [4.3, 9.994, 11.435], [5.512, 3.273, 8.272], [0.095, 1.511, 8.104], [10.398, 6.398, 10.945], [9.919, 3.915, 10.272], [1.969, 4.933, 10.589], [10.415, 8.924, 11.882], [6.562, 4.777, 5.748], [2.705, 0.093, 11.498], [1.078, 3.87, 12.822], [8.305, 10.33, 8.991], [9.449, 0.382, 8.007], [4.343, 6.039, 6.072], [8.344, 2.953, 5.269], [6.449, 1.642, 10.29], [5.462, 2.811, 9.792], [7.649, 5.191, 10.464], [0.892, 5.282, 6.942], [4.426, 1.811, 6.03], [4.299, 2.592, 7.453], [5.72, 2.302, 5.182], [7.123, 1.55, 23.082], [7.066, 6.555, 17.688], [1.87, 0.406, 23.501], [0.018, 2.803, 19.076], [3.622, 1.557, 23.081], [5.249, 3.522, 19.743], [1.894, 2.621, 16.2], [1.867, 5.66, 23.509], [0.119, 2.81, 21.503], [8.87, 8.1, 23.45], [9.151, 9.543, 19.913], [6.794, 8.885, 17.442], [3.755, 8.025, 19.394], [5.374, 0.406, 23.504], [6.04, 6.247, 15.903], [5.272, 6.967, 18.556], [2.618, 0.79, 16.197], [7.161, 2.912, 19.134], [8.896, 3.816, 19.904], [0.117, 5.335, 21.694], [3.617, 6.81, 23.079], [1.875, -0.018, 18.072], [8.87, 9.468, 21.972], [7.261, 9.191, 19.384], [9.179, 2.087, 16.011], [6.913, 4.626, 17.967], [0.056, 7.984, 19.304], [2.07, 6.837, 19.475], [8.867, 5.658, 23.512], [0.119, 1.553, 23.082], [5.371, 9.471, 21.976], [8.124, 0.368, 15.925], [5.369, 5.662, 23.508], [5.288, 9.307, 19.916], [3.137, 3.5, 17.685], [3.45, 9.015, 17.683], [7.122, 0.085, 21.684], [5.369, 2.848, 23.456], [8.87, 2.845, 23.464], [1.869, 9.474, 21.973], [1.866, 8.101, 23.445], [0.119, 8.061, 21.492], [7.12, 6.807, 23.081], [0.119, 0.088, 21.686], [8.869, 4.217, 21.989], [7.129, 2.808, 21.503], [5.366, 8.102, 23.451], [6.907, 0.72, 18.935], [3.62, 8.062, 21.493], [3.37, 5.99, 16.914], [3.442, 2.572, 19.472], [1.853, 9.308, 19.804], [2.763, 8.249, 14.887], [5.534, 0.408, 17.443], [8.957, 4.2, 15.617], [7.124, 8.057, 21.494], [3.619, 5.334, 21.696], [1.785, 4.042, 19.784], [3.623, 0.088, 21.688], [5.37, 4.222, 21.986], [1.871, 2.848, 23.456], [8.524, 2.023, 14.015], [8.476, 7.426, 18.864], [5.893, 2.274, 17.044], [0.118, 6.809, 23.078], [0.286, 9.17, 17.692], [1.98, 5.374, 18.158], [8.868, 0.401, 23.502], [8.762, 2.419, 17.956], [7.122, 5.334, 21.695], [1.867, 4.221, 21.985], [3.621, 2.81, 21.499], [8.818, 4.164, 12.639], [8.088, 9.696, 13.128], [6.77, 0.534, 14.038], [1.562, 7.236, 12.844], [5.736, 3.945, 14.461], [7.672, 2.492, 11.006], [10.037, 5.566, 16.274], [0.413, 2.357, 14.862], [4.449, 7.775, 16.177], [9.181, 8.983, 16.173], [0.405, 1.447, 17.292], [3.395, -0.096, 14.315], [8.238, 7.714, 11.416], [5.003, 4.283, 16.622], [0.154, 6.357, 17.913], [1.6, 1.509, 19.444], [10.141, 2.701, 13.171], [8.629, 6.78, 16.079], [3.916, 0.886, 18.56], [7.376, 5.302, 14.217], [0.585, 3.997, 17.298]]}, "notes_on_the_results": {"known_limit": "Where our DFT code holds a lanthanide's 4f shell in the core, it uses pslibrary's PAW files with an added f projector. That projector was set by agreement with VASP, so a repeat in VASP isn't wholly independent. "}, "run_times": ["melt and quench of 2 cells with the learned potential PET-MAD, 64 runs (165 atoms): 2,099 to 6,058 s each on 4 vCPUs (AMD EPYC, Intel Xeon).", "r²SCAN relaxation in our DFT code, 128 runs (165 atoms): 140 to 911 s each on 16 vCPUs (AMD EPYC, Intel Xeon).", "HSE06 single point in our DFT code, 4 runs (165 atoms): 481 to 736 s each on 16 vCPUs (AMD EPYC)."]}